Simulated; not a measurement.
{"formula": "BaFe(AsO4)2", "space_group": "C2", "property": "orbital make-up of the electronic states", "method": {"name": "r²SCAN+U (U = 2.5 eV on Fe), with Löwdin's projections of the states", "program": "our DFT code", "known_error": "In our tests on eleven compounds of Cr to Ni, VASP's U, which acts on other orbitals than our DFT code's, gave the d states 1 to 9 points more of the valence edge, in one made the lowest empty state another band's, and moved the d states' centre up by up to 0.4 eV and the anion's p down by up to 0.6 in the five where those were compared, while another choice of orbitals often changes a share by 10 to 60% of itself."}, "notes": ["Our DFT code projects the states on free atoms' orbitals, made orthogonal by Löwdin's method, and our own script averages over energy, so counts and shares are approximate.", "A shell's centre is the mean energy of the middle 80% of its filled states, over all its element's atoms, and its marks are the means around their 10% and 90% points. Its count includes its share of the bonds, so a formally empty shell has one too.", "What a shell has below the lowest energy that is counted, as in the 2s bands of N, O and F, is left out, so its count can be short.", "Energies are from the valence-band top, and states are counted down to −12 eV, or −17 for Ba 5p and As 4s. A shell may have gaps between its marks, so its centre is a mean and needn't be a level. Weight in a distant band can pull a mark far out, and the centre too.", "The U lowers the filled states of the shell that it acts on and raises the empty ones, so these figures depend on its size.", "The shares of the highest filled and the lowest empty state are means over any states that are degenerate with them. Those within 0.3 eV can differ, since a flatter band nearby can outweigh that state.", "The rest of the states lies in shells that aren't named, such as most elements' outer s, or in no orbital, as between the atoms. Most metals' empty p shells aren't projected on, so their neighbours' counts and shares take in part of that weight.", "The empty d shell of Ba is projected on for the shares, and not for the counts.", "The d shell of Ba is wide enough to take in part of the neighbours' states, so its weight in the filled states can be too high.", "These states are calculated without spin–orbit coupling, which would split Ba 5p.", "The remaining notes are on the crystal's structure and ground state.", "In our tests on oxides, the gap in r²SCAN with a U missed measured ones by 0.5 eV on average, and was about as often too wide as too narrow.", "r²SCAN+U can choose the wrong magnetic order, or give one to a crystal that really has none."], "caution": "The crystal's structure or ground state is in some doubt; see the notes after the results.", "values": {"filled_shells": {"Ba 5p": {"electrons_per_atom": 6.0, "centre_eV": -10.37, "lower_mark_eV": -10.5, "upper_mark_eV": -10.0}, "Fe 3d": {"electrons_per_atom": 5.6, "centre_eV": -5.59, "lower_mark_eV": -7.2, "upper_mark_eV": -1.9}, "As 4s": {"electrons_per_atom": 0.5, "centre_eV": -8.22, "lower_mark_eV": -8.8, "upper_mark_eV": -6.1}, "As 4p": {"electrons_per_atom": 1.2, "centre_eV": -4.38, "lower_mark_eV": -6.2, "upper_mark_eV": -2.2}, "O 2p": {"electrons_per_atom": 5.0, "centre_eV": -2.27, "lower_mark_eV": -5.9, "upper_mark_eV": -0.4}}, "shares_within_0.3_eV_of_the_valence_band_top_percent": {"O 2p": 93, "Fe 3d": 4, "Ba 5d": 1, "the rest": 2}, "shares_within_0.3_eV_of_the_conduction_band_bottom_percent": {"O 2p": 95, "As 4p": 1, "Fe 3d": 1, "Ba 5d": 1, "the rest": 3}, "shares_of_the_highest_filled_state_percent": {"O 2p": 97, "Ba 5d": 1, "the rest": 1}, "shares_of_the_lowest_empty_state_percent": {"O 2p": 94, "As 4p": 1, "Fe 3d": 1, "Ba 5d": 1, "the rest": 3}, "other_spins_edge_below_the_valence_band_top_eV": 0.03, "other_spins_edge_above_the_conduction_band_bottom_eV": 3.27, "top_and_bottom_have_opposite_spins": false}, "structure": {"cell": {"a": 8.504, "b": 5.015, "c": 8.554, "beta": 112.13}, "sites": [["Ba", "2a", 0, 0, 0], ["Fe", "2b", 0, 0.5409, 0.5], ["As", "4c", 0.2486, 0.512, 0.2814], ["O", "4c", 0.0635, 0.1911, 0.6358], ["O", "4c", 0.0888, 0.6532, 0.3218], ["O", "4c", 0.2019, 0.5392, 0.074], ["O", "4c", 0.2197, 0.6901, 0.6601]], "relaxed_in": "r²SCAN+U (U = 2.5 eV on Fe)", "starting_structure": "a calculated one from the Alexandria database"}, "ground_state": {"method": "r²SCAN+U", "program": "our DFT code", "energy_above_hull_meV_per_atom": 141, "magnetic_order": "ferromagnetic", "kind_of_order_is_decided_in_this_method": false}, "notes_on_the_results": {"notes": ["The highest energy at which Ba 5p holds most of the states is −10.21 eV, and the next band begins 1.35 eV above that.", "The remaining notes are on the crystal's structure and ground state.", "The crystal's relaxation began in space group R32 with 12 atoms in the primitive cell, and didn't keep that symmetry.", "The magnetic order is undecided, since the lowest states are too close to rank with confidence."]}, "run_times": {"this_property": ["Our DFT code, r²SCAN+U single point with density of states, 2 runs (12 atoms, 6×6×6 k-mesh, 14×14×14 k-mesh for the density of states, spin-polarised): 2.6 to 2.8 min each on 16 vCPUs (AMD EPYC).", "Of these, the runs added for the analysis of the shells (methods run: r²SCAN+U) used 45 vCPU-minutes.", "Of these, the runs added for the analysis of the band edges (methods run: r²SCAN+U) used 42 vCPU-minutes.", "A calculation may also rest on runs that weren't added for it."]}}